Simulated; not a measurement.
{"film": "amorphous Ga–Zn oxide (Ga:Zn = 1:5)", "defect": "one added H", "series": "Added H atoms in amorphous Ga–Zn oxide (Ga:Zn = 1:5), from site to site", "method": "Plane-wave PAW DFT in our DFT code, at the one k-point (¼, ¼, ¼) and at the film's own fixed lattice. r²SCAN found the structures, with the middle of a smooth cutoff at 330 eV in the searches and then at 540 eV. HSE06, DD-PBE0 and HISS are single points at those structures, at 510 eV. DD-PBE0 has 1/ε∞ = 0.288 of exact exchange, by the film's calculated ε∞, and HISS is a double range-separated hybrid. An even number of electrons was relaxed without spin, and then tested for a lower magnetic state in r²SCAN, but in the hybrids only at saddles with a narrow gap. \"HSE06, relaxed\" is no single point, but has each structure converged again in HSE06. At each charge DFT relaxed starting structures about the site, and for a full shell that stayed there a learned potential proposed more. The lowest form at the site was taken, which needn't be the lowest in the cell. Where hops were searched, it then settled, step by step, into any lower minimum that it reaches with its electrons kept, either over less than 0.2 eV or, if that minimum is no hop away, by a way no higher than its lowest hop. Values are for the settled form unless they say otherwise. H was searched throughout one sphere, of radius 3.5 Å about an O, so its forms lie at different places. At +1 it's a hydroxyl. At −1 it was searched as H⁻ on metal, and separately as a hydroxyl beside two electrons that metals trap within 4.2 Å of the H, and a level takes the lower of those in each method unless it says otherwise. That second search mostly began by drawing two metals together as the O between them made way. It had no learned potential, hops or settling, so how fast its form arises is unknown, and charge 0 wasn't started from it. A formation energy has the Fermi level at the conduction edge, counts O from ½O₂ and H from ½H₂ at rest, and has Kumagai and Oba's correction for a charge's images. A level (q/q′) is the Fermi level at which those charges tie. Levels are counted from the same method's conduction edge in the perfect cell, with its atoms at rest, so a negative one is in the gap and a positive one in the band. That edge is at Γ, from a 2×2×2 mesh. Electrons that spread over more than a quarter of the atoms are the band's, and give no value. Atoms' shares and charges, lengths and harmonic wavenumbers are r²SCAN's. A free energy adds the ideal gas and three modes for each atom that comes or goes, and no other change in the film's vibrations or edges. To see whether the glass itself had relaxed, each full shell's form was undone, with any missing O put back in the best of up to 25 holes. A form one hop away wasn't, and may include such a gain. It's the end of one of the lowest few hops, and others may end lower. In, Ga and Zn count as bonded to O within 2.65, 2.35 and 2.5 Å, and to H within 2.45, 2.2 and 2.25. A bond to O is broken or made if it passes that by 0.15 Å on both sides. Coordinates are in Å from the O, the vacant site, the H or the middle of two H.", "film's_making": "The film is modelled by 7 cubic, periodic and stoichiometric cells of 150 atoms, with no surface and no hydrogen of their own. A learned potential cooled each from a melt, at 30 K/ps from 1,900 to 700 K, at no pressure. Most compositions were cooled more slowly, but those like this one then tend to crystallise. 1 more of this film's cells was dropped for beginning to crystallise. r²SCAN relaxed the cells to zero pressure, though a cube keeps a shear stress of about 1 GPa, and aged them: it put a vacancy (neutral, and +2) or a proton at each O, or a hydride beside each metal atom, relaxed, undid that and relaxed again, and kept any form that was over 0.04 eV lower with no O–O or metal–metal bond. A wider search can still find lower ones. A sputtered or ALD film isn't made so, and its structure may differ.", "known_errors": "At 34 sites r²SCAN's search was repeated with twice the effort and another seed. Of their 60 forms, 49 kept their energy within 0.05 eV. Seven came out lower, by up to 0.4 eV (about 30% of r²SCAN's gap), and four higher, by up to 0.75. Forms in five compositions were relaxed again in cells eight times as large, in r²SCAN at the lower cutoff and with no new search. Some bare vacancies then gave their electrons to the band, and fell by 0.4 to 1.5 eV (30% of r²SCAN's gap or more), so the small cell can hold forms that a film wouldn't. They were all three neutral ones whose filled level lay within 0.3 eV of the conduction edge, three of 13 from there to 0.7, and seven of nine at +1 within 0.6, but none of 13 deeper forms. With electrons kept at the defect, 39 levels moved by 0.05 eV (root mean square; 4% of that gap), and 81 formation energies by 0.06, but 20 others, in which more than five atoms move over 0.5 Å, by 0.18 (15%). At the same structures, 16 r²SCAN levels differed in VASP by 0.04 eV, and 40 formation energies by 0.07 (root mean squares; 3 and 5% of the gap). From each method's conduction edge, 29 levels lay on average 0.57 eV higher in r²SCAN than in the RPA with G₀W₀'s edge, and 0.40 higher in HSE06 (19 and 14% of G₀W₀'s gap). DD-PBE0's and HISS's differed from the RPA's by 2 and 5% of it (root mean squares), though their gaps are 17% wider. Those tests were made before the hydroxyl was searched at −1. With about twice the starts its energy stayed within 0.05 eV at 17 of 24 sites, fell at six, by up to 0.3 eV (about 25% of r²SCAN's gap), and rose at one, by 0.4. A site then also starts from the whole cell's other minima, which lowered about one in eight, by a median of 0.3 eV and up to 1.2. Others may be missed by as much. In cells eight times as large, 20 forms with two electrons trapped beside one H were relaxed again too. Five of the nine whose filled level lay over r²SCAN's conduction edge or within 0.3 eV of it gave them to the band, but none of 11 deeper ones. With their electrons kept, their levels moved by 0.05 eV (root mean square; 3% of r²SCAN's gap). With the hydroxyl, 13 r²SCAN levels differed in VASP by 0.02 eV (2% of the gap), and 11 lay on average 0.57 eV over the RPA's, HSE06's 0.36 over, DD-PBE0's 0.04 under and HISS's 0.06 over (19, 12, 1 and 2% of G₀W₀'s gap). The correction for images puts its whole charge at the H, which by a model of two point charges lowers its level by about 0.02 eV.", "lab_check": "We found no measured thermodynamic level or formation energy of this defect in an amorphous film, so those and their trends with composition are unchecked. r²SCAN and HSE06 make H a shallow donor in crystalline ZnO, In₂O₃ and β-Ga₂O₃, as H or muonium is observed to be, while DD-PBE0 and HISS put its (+1/−1) level 0.3 eV under β-Ga₂O₃'s conduction edge. In dense amorphous InGaZnO₄ each method makes the lowest H⁺ stabler than the lowest H⁻ up to the conduction edge, in all eight cells, and in HSE06 no neutral atom was stable at any of 58 sites, as measured carriers and muons imply. A hydroxyl beside two trapped electrons, which was searched after that check, is stabler than the cell's lowest H⁺ at the edge in one of them in DD-PBE0 and HISS, and in none in r²SCAN or HSE06. With no bar set, H⁻'s filled level there (at the 50 or so sites where it stood out from the valence band) was on average 27% shallower in HSE06 than a measured state that grows with H but may be OH's, and 3 to 6% deeper in HISS and DD-PBE0. Five of hydrogen's harmonic wavenumbers in crystalline ZnO and In₂O₃ were 5.3% from measured ones in r²SCAN (root mean square, with the stretches' anharmonicity taken out), which just misses our bar of 5%. HSE06's gap of amorphous InGaZnO₄ is 21% under measured ones, and DD-PBE0's and HISS's are 8 to 9% over.", "cell": {"atoms": "Ga12 Zn60 O78", "side_Å": 12.24, "film's_density_g/cm³": 5.27}, "site": "cell 6, site 91, an O that was chosen at random, apart from its cell's others", "cell's_gap_eV": {"r²SCAN": 1.38, "HSE06": 2.57, "DD-PBE0": 3.63, "HISS": 3.46, "HSE06, relaxed": 2.59}, "calculated_static_permittivity_in_the_correction": 11.1, "charges": [{"charge": "+1", "starting_structures": "57, of which 15 went to another place or bonding", "hydrogen_is": "a hydroxyl", "hydrogen": [{"nearest_O_Å": 0.991, "next_O_Å": 1.77, "between_those_O_Å": 2.75, "nearest_O's_metals": "Zn at 1.92 Å (4 O), Zn at 1.95 Å (4 O)", "Bader_charge_e": 0.62}], "from_the_chosen_site_Å": 1.44, "film's_change": {"furthest_move": "O by 1.12 Å", "move_over_0.5_Å": "1 O", "bonds_broken": "1 Ga–O"}, "atoms_within_3.5_Å_xyz": "H 0.00 0.00 0.00; O -0.16 -0.74 -0.64; O -0.01 1.35 1.14; Zn -0.70 0.03 2.38; Zn -1.69 -1.85 -0.22; Zn 1.34 -1.75 -1.29; Zn 1.22 2.52 0.16; O 1.19 -0.67 2.60; Zn -1.76 2.20 0.85; O -2.89 0.70 0.35; O -1.91 -1.49 1.81; Zn 0.48 0.58 -2.94; O -1.32 1.39 -2.59; Zn -2.75 0.45 -1.63; O 2.65 -2.08 0.23; Ga 1.79 -2.24 1.84; O 2.61 1.95 -1.01; Zn 1.98 1.32 2.46; O 1.89 -0.77 -2.82", "H's_wavenumbers_cm⁻¹": [3186, 1082, 865], "formation_energy_eV": {"r²SCAN": -1.07, "HSE06": -0.83, "DD-PBE0": -0.4, "HISS": -0.55, "HSE06, relaxed": -0.82}, "of_which_the_images'_correction_in_r²SCAN_eV": 0.12}, {"charge": "0", "searched_without": "any start from the hydroxyl beside trapped electrons, which with one electron may be a form too, and the lowest", "starting_structures": "2, of which 2 gave electrons to the conduction band", "no_form": "r²SCAN found none here, and the hybrids weren't tried."}, {"charge": "−1", "searched_as": "H⁻ on metal", "starting_structures": "45, of which 8 went to another place or bonding", "hydrogen_is": "H on metal", "hydrogen": [{"nearest_O_Å": 2.512, "its_metals": "Zn at 1.69 Å (3 O), Ga at 1.78 Å (4 O), Zn at 2.24 Å (4 O)", "Bader_charge_e": -0.47}], "from_the_chosen_site_Å": 3.3, "film's_change": {"furthest_move": "Zn by 0.81 Å", "move_over_0.5_Å": "1 Zn and 1 O", "bonds_broken": "1 Zn–O"}, "atoms_within_3.5_Å_xyz": "H 0.00 0.00 0.00; Zn 1.25 0.53 1.00; Ga -1.25 0.91 -0.87; Zn 1.23 -1.81 -0.48; O -2.07 1.08 0.93; O 0.07 2.06 -1.59; O -0.50 -2.62 -0.23; O -1.65 -0.56 -2.04; O 1.95 -1.31 1.33; O 1.59 -0.57 -2.18; O 2.29 1.77 0.00; O 0.64 1.16 2.70; Zn 1.90 1.34 -1.94; Zn -1.23 0.70 2.72; Zn 0.57 -1.65 2.66; Zn -1.80 -2.42 1.13; O -1.36 -1.26 2.71; Zn -0.03 -0.84 -3.25; Zn 1.02 3.23 -0.21", "H's_wavenumbers_cm⁻¹": [1491, 973, 739], "highest_filled_Kohn–Sham_level_with_over_8%_on_H,_where_near_or_over_the_valence_edge_eV": {"HSE06": -2.06, "DD-PBE0": -3.1, "HISS": -2.88, "HSE06, relaxed": -2.05}, "formation_energy_eV": {"r²SCAN": 0.97, "HSE06": 0.78, "DD-PBE0": 0.32, "HISS": 0.4, "HSE06, relaxed": 0.76}, "of_which_the_images'_correction_in_r²SCAN_eV": 0.13, "to_add_for_a_free_energy_eV": {"for its H, against 0.05 bar of H₂": {"100 °C": 0.31}}}, {"charge": "−1", "searched_as": "a hydroxyl beside two trapped electrons", "starting_structures": "90, of which 30 gave electrons to the conduction band, 11 went to another place or bonding and 4 trapped their charge elsewhere in the film", "hydrogen_is": "a hydroxyl", "hydrogen": [{"nearest_O_Å": 0.984, "next_O_Å": 1.88, "between_those_O_Å": 2.84, "nearest_O's_metals": "Zn at 1.97 Å (4 O), Zn at 2.06 Å (3 O), Zn at 2.36 Å (5 O)", "Bader_charge_e": 0.61}], "trapped_electrons": {"of_the_highest_filled_level": "Zn with 3 O has 16% (and gains 0.50 e), Zn with 3 O has 13% (and gains 0.39 e), Zn with 3 O has 11% (and gains 0.28 e)", "closest_of_those_metals": "Zn–Zn at 2.45 Å, against 2.93 in the perfect film"}, "from_the_chosen_site_Å": 1.44, "film's_change": {"furthest_move": "O by 2.13 Å", "move_over_0.5_Å": "3 O and 1 Zn", "bonds_broken": "1 Ga–O and 3 Zn–O", "bonds_made": "1 Ga–O and 2 Zn–O"}, "atoms_within_3.5_Å_xyz": "H 0.00 0.00 0.00; O -0.22 -0.66 -0.70; O -0.08 1.42 1.24; Zn -1.70 -1.85 -0.18; Zn -0.80 0.08 2.44; Zn 0.34 0.51 -2.66; Zn 1.04 -2.13 -1.41; Zn 1.14 2.68 0.24; O 1.07 -0.64 2.67; Zn -1.83 2.27 0.93; O -1.97 -1.44 1.85; O -2.99 0.77 0.47; O 2.45 -2.04 0.22; O -1.46 1.42 -2.49; O 2.46 1.90 -0.90; Zn -2.88 0.49 -1.51; Ga 1.65 -2.21 1.86; O 1.73 -0.89 -2.70; Zn 1.81 1.40 2.52", "H's_wavenumbers_cm⁻¹": [3344, 1008, 793], "trapped_electrons'_Kohn–Sham_level_eV": {"r²SCAN": -0.76, "HSE06": -1.53, "DD-PBE0": -2.49, "HISS": -2.12, "HSE06, relaxed": -1.49}, "formation_energy_eV": {"r²SCAN": 0.61, "HSE06": 0.46, "DD-PBE0": 0.07, "HISS": 0.37, "HSE06, relaxed": 0.44}, "of_which_the_images'_correction_in_r²SCAN_eV": 0.07, "relaxed_at_+1,_in_r²SCAN_at_the_lower_cutoff": {"over_the_form_given_at_+1_eV": 2.12, "film's_furthest_atom_from_its_first_place_Å": 1.96}}], "level_(+1/−1)_from_the_conduction_edge_eV": {"r²SCAN": 0.84, "HSE06": 0.64, "DD-PBE0": 0.23, "HISS": 0.46, "HSE06, relaxed": 0.63}, "that_level_with_each_form_at_−1_eV": {"searched as H⁻ on metal": {"r²SCAN": 1.02, "HSE06": 0.81, "DD-PBE0": 0.36, "HISS": 0.48, "HSE06, relaxed": 0.79}, "searched as a hydroxyl beside two trapped electrons": {"r²SCAN": 0.84, "HSE06": 0.64, "DD-PBE0": 0.23, "HISS": 0.46, "HSE06, relaxed": 0.63}}, "stable_charge_at_the_conduction_edge,_before_any_hop": {"r²SCAN": "+1", "HSE06": "+1", "DD-PBE0": "+1", "HISS": "+1", "HSE06, relaxed": "+1"}, "those_methods_agree_on_it": true, "notes": ["At charge +1, the film doesn't go back once the defect is undone, but in r²SCAN stays 0.25 eV over where it began.", "In the second form at −1, the film doesn't go back once the defect is undone, but in r²SCAN stays 2.40 eV over where it began."], "note_on_the_runs": "A run of rough relaxations has up to four, with the time of all and the steps of the longest.", "run_times": ["rough r²SCAN relaxations of a search, in our DFT code, 57 runs (150 to 151 atoms): 62 to 2,267 s each on 4 vCPUs (AMD EPYC, Intel Xeon).", "relaxations with a learned potential, and not DFT, 2 runs (151 atoms): 5 to 7 s each on one shared H100.", "r²SCAN relaxation and single point, in our DFT code, 6 runs (150 to 151 atoms): 234 to 641 s each on 8 vCPUs (Intel Xeon).", "single points in HSE06, DD-PBE0, HISS, with the search for lower states, in our DFT code, 4 runs (150 to 151 atoms): 36 to 67 s each on one H100.", "HSE06 relaxation and single point, in our DFT code, 4 runs (150 to 151 atoms): 18 to 32 s each on one H100.", "r²SCAN force constants by finite differences, in our DFT code, 3 runs (151 atoms): 156 to 438 s each on 8 vCPUs (AMD EPYC, Intel Xeon).", "the molecule H₂ in each method, in our DFT code (2 atoms): 46 s on one H200.", "single points in r²SCAN, HSE06, DD-PBE0, HISS, with the search for lower states, in our DFT code (150 atoms): 99 s on one H100.", "single points in HSE06, with the search for lower states, in our DFT code (150 atoms): 33 s on one H100."]}